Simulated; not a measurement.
{"formula": "PtGeSe3", "space_group": "C2/m", "property": "refractive index and optical absorption", "method": {"name": "r²SCAN+rVV10 by independent particles, moved to HSE06's gap, without excitons, local fields, phonons or spin–orbit coupling", "program": "dft", "known_error": "In our tests on 54 crystals with direct gaps over 1.2 eV, it missed the refractive index measured below the gap by 3% on average, while Abbe numbers were about a quarter too high, and absorption near the edge was often only half the measured."}, "notes": ["Local fields would lower the index and the absorption most for light polarised perpendicular to its chains. If p, d or f levels of Pt form a band edge, spin–orbit coupling mixes them, which can brighten a weak or forbidden transition, though not one that parity forbids, and can shrink the spread between polarisations.", "The onsets share the error of HSE06's gap. In our tests on nine compounds of Pd, Pt or Ir without moments, none an oxide, fluoride or chloride, HSE06 missed the measured gap by 0.3 eV on average, either way.", "Coordinates of k are in the reciprocal axes of the conventional cell."], "caution": "Some of these results are doubtful; see the notes after them.", "structure": {"cell": {"a": 14.92, "b": 3.645, "c": 9.532, "beta": 107.72}, "sites": [["Pt", "4i", 0.1195, 0, 0.4749], ["Ge", "4i", 0.4169, 0, 0.1936], ["Se", "4i", 0.1289, 0, 0.9721], ["Se", "4i", 0.3189, 0, 0.3513], ["Se", "4i", 0.4155, 0, 0.7042]], "relaxed_in": "r²SCAN+rVV10", "starting_structure": "a calculated one from the Open Quantum Materials Database"}, "values": {"refractive_index_at_long_wavelengths": 2.98, "electronic_permittivity": 8.91, "refractive_index_at_589_nm": 3.52, "refractive_index_at_589_nm_by_polarisation": {"perpendicular to the bc plane": 3.36, "along b": 3.54, "along c": 3.66}, "birefringence_at_long_wavelengths": 0.338, "birefringence_at_589_nm": 0.306, "abbe_number": null, "onset_of_direct_absorption_at_1_per_μm_eV": 2.05, "onset_above_band_gap_eV": 0.65, "onset_of_direct_absorption_at_10_per_μm_eV": 2.55, "direct_absorption_at_589_nm_per_μm": 1.9, "efficiency_of_an_ideal_solar_cell_0.5_μm_thick_by_direct_absorption_percent": 18.5}, "ground_state": {"method": "r²SCAN+rVV10", "program": "dft", "energy_above_hull_meV_per_atom": 80, "magnetic_order": "none"}, "notes_on_the_results": {"notes": ["Every transition is moved up by 0.55 eV, which makes the least direct gap 1.40 eV, as in HSE06. That is also its band gap.", "The transition across r²SCAN+rVV10's least direct gap, at the zone-boundary point k = (0, 0, 0.5), is forbidden or nearly so: its Kane energy 2|p|²/m is under 0.01 eV. The first transition at that point whose mean Kane energy is 1 eV or more lies 0.66 eV higher.", "Direct absorption that is under 1 per μm, but can still matter in a thick piece, begins at the least direct gap of 1.40 eV.", "Some polarisation reaches 1 per μm at 1.67 eV, and at 2.43 eV all of them do, a spread of 0.76 eV. The first polarisation lies at 28° from a and the last along b, 90° apart.", "Up to 8 eV, the mean ε₂, smoothed by 0.1 eV, has peaks of 12 at 3.7 eV and 9.7 at 6.4 eV.", "Light of 589 nm lies above the direct gap, so the index there is the real part of a complex one, which we haven't tested and which can change fast with the wavelength. The mean index rises by 0.5740 from 656 to 486 nm, for an Abbe number of 4.4, which doesn't count, since the crystal absorbs at or near those wavelengths.", "Sunlight (AM1.5G) offers 33.0 mA/cm² above the band gap of 1.40 eV, of which a film 500 nm thick on a mirror, with no reflection at its front, absorbs 18.5. With only the radiative loss of a perfect absorber with that gap, a film's efficiency would be 18.5%.", "Spin–orbit coupling, which is left out, narrows the least direct gap by 0.06 eV, and may move the onsets by as much.", "The remaining notes are on the crystal's structure and ground state.", "The crystal's relaxation moved far from the starting structure.", "At its size, the gap in r²SCAN+rVV10 is typically 20 to 40% too narrow, by our tests, and can be under half the real one."]}, "run_times": {"this_property": ["HSE06 single point with band energies (10 atoms, 60 k-points, bands at 4 k-points): 26 s on 16 vCPUs (AMD EPYC).", "r²SCAN+rVV10 single point with independent-particle optics (10 atoms, 144 k-points, 136 bands, k·p interpolation between the k-points): 96 s on 4 vCPUs (AMD EPYC).", "r²SCAN+rVV10 single point with independent-particle optics (10 atoms, 144 k-points, 1 k-point for the optics, 26 empty bands): 37 s on 4 vCPUs (AMD EPYC).", "Together these used 16 vCPU-minutes."]}}